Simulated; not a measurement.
{"material": "A free film of polar orthorhombic (Pca2₁) Hf0.5Zr0.5O2 with (100) faces, 6 layers of cations thick, in a 1×2 cell, at its crystal's own lattice, bare, doped with 1 × (1 N for O and 1 F for O) in the cell", "series": ["A free film of polar orthorhombic (Pca2₁) Hf0.5Zr0.5O2 with (100) faces, 6 layers of cations thick, in a 1×2 cell, at its crystal's own lattice, bare, doped with 1 × (a dopant's neutral group) in the cell. What changes is the dopant.", "A free film of Hf0.5Zr0.5O2, 6 layers of cations thick, with 4 in each, at its crystal's own lattice, doped with 1 × (1 N for O and 1 F for O) in the cell. What changes is the phase and its face.", "A free film of a compound in the phase polar orthorhombic (Pca2₁) with (100) faces, 6 layers of cations thick, in a 1×2 cell, at its crystal's own lattice, bare, doped with 1 × (1 N for O and 1 F for O) in the cell. What changes is the compound."], "method": "Plane-wave PAW DFT in VASP 6.6.1, with static nuclei and a 600 eV cutoff, on a neutral periodic film of Zr12Hf12O46NF with 14 Å of vacuum and a dipole correction. It was cut from the crystal's r²SCAN+rVV10 structure (indexed on a cell of 5.248, 5.039 and 5.061 Å at 90.0°, 90.2° and 90.0°), with a face of 5.039 × 10.123 Å at 90.0°. Hf and Zr fill alternate planes, which cross the film. Energies are on a 2×1 k-mesh that is shifted off Γ. Levels are on a 2×1 one with Γ, which can miss a band's edge, and so are HSE06's energies, as differences from r²SCAN+rVV10's. One-shot HSE06 is HSE06's energy and levels on r²SCAN+rVV10's orbitals, without self-consistency. There is no vibrational energy, substrate or electrode. The cell has 24 cation sites, 4 in each layer, so the dopants aren't dilute. At each depth the learned potential PET-MAD, with an electrostatic term of ours, searched their sites and surroundings, from the undoped film's r²SCAN+rVV10 structure. The dopants stay in the named layers of cations, or for an anion beside them, and anything that only balances their charge may lie about a layer further. The middle is only 2 layers under a face's, so it isn't the bulk. It is both central layers, which dopants may share, so the sign of the vacuum's step there can depend on which the search took. r²SCAN+rVV10 relaxed the lowest few, with every atom free and steps from PET-MAD, and the other functionals' values are single points on the lowest that keeps the phase, or failing that the lowest. For the solution energy the undoped film takes up 1 HF and 1 NH3 and gives off 2 H2O, with molecules as free ones at 0 K. By our own mark, a doped film keeps its phase if the bonds of the half of its cations that lie furthest from the dopants are, as vectors, within 0.16 Å of the undoped film's on average.", "known_errors": ["r²SCAN+rVV10's segregation energies, against 4 estimated from annealed surfaces (Y in ZrO2 and Al2O3, Ca in MgO and Mg in Al2O3): 143% off on average (our mark is 50%), and 3 are too large in size; 4 of 4 have the right sign. This missed our marks. Their trends across dopants, and the solution energies, are unchecked.", "The crystals' ionisation energies in HSE06, one-shot or self-consistent, against 9 from photoemission on oxides and GaN: 7% off on average (our mark is 10%), and 3 are too large in size; the changes between them are 71% off (mark 50%), and 24 of 27 go the right way. This missed our marks.", "A search with twice the effort, from another seed, found a lower form, by over 0.05 eV a cell, in 3 of 35 of the dopants' depths that keep their phase. The largest gain was 1.05 eV a cell, or 70% of their mean solution energy.", "In PBEsol, Quantum ESPRESSO's energies for each area differ from VASP's by 1.1% on average, in 82 of our bare films.", "On average over the 306 of our bare Hf0.5Zr0.5O2 films that had both, one-shot HSE06 differs from self-consistent HSE06 by 0.2% in the energy for each area, +0.05 eV (+0.6%) in the ionisation energy and +0.13 eV (+2.4%) in the gap.", "A dopant's own empty level may be further off. One-shot gaps are wider than self-consistent ones by 10% in TiO2, 32% in CeO2, and within 5% of them in our other compounds that had both.", "A doped film often has several nearly tied forms, and which is lowest can change the vacuum's step by 1 eV, or as much as its whole size."], "doubts": ["Some of these results are doubtful; see the notes after them."], "thickness_at_the_crystal's_density_nm": 1.57, "segregation_energy_eV_per_N": {"about": "The film's energy with the dopants there, over that with them in its middle.", "in the top layer": {"r²SCAN+rVV10": -0.832, "r²SCAN": -0.801, "PBEsol": -0.831, "LDA": -0.874, "one-shot HSE06": -0.869, "methods_agree_on_the_sign": "yes"}, "in the second layer": {"r²SCAN+rVV10": -0.092, "r²SCAN": -0.076, "PBEsol": -0.095, "LDA": -0.107, "one-shot HSE06": -0.082, "methods_agree_on_the_sign": "yes"}}, "about_the_edges": "Against the vacuum beside each face. The film's own edges are its last filled and first empty levels, wherever in the film they lie.", "the_undoped_film's_own_edges_eV": {"r²SCAN+rVV10": {"top": {"ionisation_energy": 7.39, "electron_affinity": 3.5}, "bottom": {"ionisation_energy": 7.58, "electron_affinity": 3.69}, "gap": 3.89}, "one-shot HSE06": {"top": {"ionisation_energy": 8.16, "electron_affinity": 3.04}, "bottom": {"ionisation_energy": 8.35, "electron_affinity": 3.23}, "gap": 5.12}}, "about_the_sites": "Coordinations are Hoppe's effective ones, with their weighted bond lengths, and charges are Bader's.", "with_the_dopants": {"in the top layer": {"search": "PET-MAD relaxed 622 starts, of which 15 left the phase, and r²SCAN+rVV10 relaxed 4. Of PET-MAD's starts, 2 came from the forms that like dopants or hosts take. The others ended -0.16 (out of the phase), +0.01 and +0.13 eV from this one.", "r²SCAN+rVV10_change_in_the_bonds_far_from_them_A": 0.01, "that_change_in_each_layer_from_the_top_A": [0.25, 0.16, 0.04, 0.02, 0.01, 0.01], "solution_energy_eV_per_N": {"r²SCAN+rVV10": 1.144, "r²SCAN": 1.153, "PBEsol": 0.985, "LDA": 0.998, "one-shot HSE06": 0.99, "methods_agree_on_the_sign": "yes"}, "change_from_the_undoped_film_in_the_top's_vacuum_over_the_bottom's_eV": {"r²SCAN+rVV10": -0.39, "r²SCAN": -0.38, "PBEsol": -0.36, "LDA": -0.35}, "the_film's_own_edges_eV": {"r²SCAN+rVV10": {"top": {"ionisation_energy": 7.01, "electron_affinity": 3.15}, "bottom": {"ionisation_energy": 7.59, "electron_affinity": 3.72}, "gap": 3.86}, "one-shot HSE06": {"top": {"ionisation_energy": 7.77, "electron_affinity": 2.71}, "bottom": {"ionisation_energy": 8.35, "electron_affinity": 3.28}, "gap": 5.06}}, "r²SCAN+rVV10_sites": [{"what": "N", "depth_under_the_top_layer_A": 1.06, "as": "1 N on 4 cations at 2.16 Å, -1.68 e"}, {"what": "F", "depth_under_the_top_layer_A": -1.04, "distances_to_those_before_A": [3.37], "as": "1 F on 2 cations at 2.25 Å, -0.79 e"}]}, "in the second layer": {"search": "PET-MAD relaxed 573 starts, of which 162 left the phase, and r²SCAN+rVV10 relaxed 4. Of PET-MAD's starts, 1 came from the forms that like dopants or hosts take. The others ended -0.19 (out of the phase), +0.12 and +0.15 eV from this one.", "r²SCAN+rVV10_change_in_the_bonds_far_from_them_A": 0.02, "that_change_in_each_layer_from_the_top_A": [0.09, 0.1, 0.06, 0.03, 0.01, 0.01], "solution_energy_eV_per_N": {"r²SCAN+rVV10": 1.884, "r²SCAN": 1.877, "PBEsol": 1.722, "LDA": 1.765, "one-shot HSE06": 1.776, "methods_agree_on_the_sign": "yes"}, "change_from_the_undoped_film_in_the_top's_vacuum_over_the_bottom's_eV": {"r²SCAN+rVV10": -0.37, "r²SCAN": -0.37, "PBEsol": -0.34, "LDA": -0.34}, "the_film's_own_edges_eV": {"r²SCAN+rVV10": {"top": {"ionisation_energy": 7.02, "electron_affinity": 3.46}, "bottom": {"ionisation_energy": 7.59, "electron_affinity": 4.02}, "gap": 3.56}, "one-shot HSE06": {"top": {"ionisation_energy": 7.79, "electron_affinity": 3.0}, "bottom": {"ionisation_energy": 8.36, "electron_affinity": 3.56}, "gap": 4.79}}, "r²SCAN+rVV10_sites": [{"what": "F", "depth_under_the_top_layer_A": 1.93, "as": "1 F on 2 cations at 2.16 Å, -0.81 e"}, {"what": "N", "depth_under_the_top_layer_A": 3.85, "distances_to_those_before_A": [2.88], "as": "1 N on 4 cations at 2.14 Å, -1.66 e"}]}, "in the middle": {"search": "PET-MAD relaxed 573 starts, of which 208 left the phase, and r²SCAN+rVV10 relaxed 4. Of PET-MAD's starts, 1 came from the forms that like dopants or hosts take. The others ended -0.43 (out of the phase), +0.00 and +0.07 eV from this one.", "r²SCAN+rVV10_change_in_the_bonds_far_from_them_A": 0.03, "that_change_in_each_layer_from_the_top_A": [0.02, 0.03, 0.06, 0.13, 0.07, 0.04], "solution_energy_eV_per_N": {"r²SCAN+rVV10": 1.975, "r²SCAN": 1.953, "PBEsol": 1.816, "LDA": 1.872, "one-shot HSE06": 1.858, "methods_agree_on_the_sign": "yes"}, "change_from_the_undoped_film_in_the_top's_vacuum_over_the_bottom's_eV": {"r²SCAN+rVV10": 0.43, "r²SCAN": 0.43, "PBEsol": 0.39, "LDA": 0.39}, "the_film's_own_edges_eV": {"r²SCAN+rVV10": {"top": {"ionisation_energy": 7.65, "electron_affinity": 3.66}, "bottom": {"ionisation_energy": 7.4, "electron_affinity": 3.42}, "gap": 3.98}, "one-shot HSE06": {"top": {"ionisation_energy": 8.3, "electron_affinity": 3.21}, "bottom": {"ionisation_energy": 8.05, "electron_affinity": 2.96}, "gap": 5.09}}, "r²SCAN+rVV10_sites": [{"what": "F", "depth_under_the_top_layer_A": 8.7, "as": "1 F on 3 cations at 2.27 Å, -0.82 e"}, {"what": "N", "depth_under_the_top_layer_A": 6.49, "distances_to_those_before_A": [3.6], "as": "1 N on 4 cations at 2.12 Å, -1.66 e"}]}}, "r²SCAN+rVV10_structure_with_the_dopants_in_the_top_layer": {"cell_A": [[5.039, 0.0, 0.0], [0.0, 10.123, 0.0], [0.0, 0.0, 29.3]], "fractional_positions": {"O": "0.5122 0.4875 0.7616; 0.0246 0.2553 0.7577; 0.9949 0.7292 0.7529; 0.9324 0.0102 0.7005; 0.5333 0.2253 0.6959; 0.9818 0.5010 0.6923; 0.4955 0.4710 0.6722; 0.4559 0.9890 0.6714; 0.0223 0.2400 0.6666; 0.9435 0.7723 0.6600; 0.0474 0.0231 0.6081; 0.0519 0.5328 0.6061; 0.5280 0.2360 0.6000; 0.5394 0.7330 0.5931; 0.5320 0.9857 0.5843; 0.5253 0.4867 0.5834; 0.0512 0.2791 0.5716; 0.0672 0.7815 0.5684; 0.9417 0.0360 0.5185; 0.9393 0.5335 0.5174; 0.4630 0.2361 0.5072; 0.4681 0.7366 0.5037; 0.4661 0.9881 0.4946; 0.4656 0.4880 0.4938; 0.9330 0.2847 0.4797; 0.9374 0.7840 0.4788; 0.0540 0.0364 0.4284; 0.0554 0.5360 0.4276; 0.5269 0.2382 0.4167; 0.5314 0.7385 0.4150; 0.5281 0.9899 0.4029; 0.5278 0.4898 0.4027; 0.0569 0.2835 0.3897; 0.0601 0.7841 0.3890; 0.9512 0.0307 0.3371; 0.9515 0.5303 0.3367; 0.4785 0.2387 0.3281; 0.4789 0.7388 0.3271; 0.4757 0.9896 0.3083; 0.4756 0.4899 0.3081; 0.9561 0.2728 0.2997; 0.9568 0.7724 0.2993; 0.9947 0.0045 0.2442; 0.9946 0.5041 0.2438; 0.4898 0.2362 0.2391; 0.4904 0.7364 0.2384", "F": "0.4500 0.9875 0.7585", "Zr": "0.7490 0.3683 0.7260; 0.7452 0.8433 0.7186; 0.2710 0.8544 0.6297; 0.2488 0.3680 0.6295; 0.7341 0.3614 0.5395; 0.7398 0.8614 0.5391; 0.2580 0.3629 0.4494; 0.2635 0.8631 0.4490; 0.7389 0.3655 0.3591; 0.7388 0.8650 0.3589; 0.2511 0.3657 0.2694; 0.2526 0.8655 0.2692", "Hf": "0.2630 0.6007 0.7258; 0.2242 0.1250 0.7211; 0.7350 0.1043 0.6408; 0.7233 0.6089 0.6389; 0.2617 0.1083 0.5517; 0.2648 0.6110 0.5478; 0.7313 0.1123 0.4602; 0.7315 0.6125 0.4589; 0.2612 0.1153 0.3693; 0.2624 0.6155 0.3685; 0.7372 0.1205 0.2769; 0.7369 0.6207 0.2764", "N": "0.4686 0.7271 0.6868"}}, "notes_on_the_results": {"doubts": ["The film with the dopants in the top layer is only metastable. Another, in which the bonds far from them change by 0.45 Å, lies 0.16 eV a cell lower in r²SCAN+rVV10. No barrier towards the lower film was calculated, so this one may only rest on a shoulder on the way there.", "The film with the dopants in the second layer is only metastable. Another, in which the bonds far from them change by 0.45 Å, lies 0.19 eV a cell lower in r²SCAN+rVV10. No barrier towards the lower film was calculated, so this one may only rest on a shoulder on the way there.", "The film with the dopants in the middle is only metastable. Another, in which the bonds far from them change by 0.40 Å, lies 0.43 eV a cell lower in r²SCAN+rVV10. No barrier towards the lower film was calculated, so this one may only rest on a shoulder on the way there.", "The undoped film may have such a lower form too, whether or not its own record has found one, so this doesn't show that the dopants cause it."]}, "run_times": ["a crystal's r²SCAN+rVV10 relaxation in VASP, with steps from PET-MAD (12 atoms): 281 s on 16 vCPUs (Intel Xeon).", "a search of the faces with the learned potential PET-MAD, 4 runs (36 to 72 atoms): 195 to 496 s each on 16 vCPUs (AMD EPYC, Intel Xeon).", "a film's r²SCAN+rVV10 relaxation in VASP, with steps from PET-MAD, 16 runs (36 to 72 atoms): 745 to 2,000 s each on 16 vCPUs (AMD EPYC, Intel Xeon).", "a search of the dopants' sites with the learned potential PET-MAD, 12 runs (72 atoms): 214 to 395 s each on 32 vCPUs (AMD EPYC, Intel Xeon).", "a search of the dopants' sites with the learned potential PET-MAD, 3 runs (72 atoms): 26 to 57 s each on 8 vCPUs (AMD EPYC).", "a film's single points in VASP, in r²SCAN+rVV10, r²SCAN, PBEsol and the LDA, with Bader's charges by critic2, 4 runs (72 atoms): 1,575 to 1,978 s each on 16 vCPUs (AMD EPYC).", "a film's one-shot HSE06 single point in VASP, after one in r²SCAN+rVV10, 4 runs (72 atoms): 858 to 1,066 s each on 16 vCPUs (AMD EPYC).", "a crystal's single points in VASP, in r²SCAN+rVV10, r²SCAN, PBEsol and the LDA, with Bader's charges by critic2 (24 atoms): 302 s on 8 vCPUs (AMD EPYC).", "a crystal's one-shot HSE06 single point in VASP, after one in r²SCAN+rVV10 (24 atoms): 170 s on 16 vCPUs (AMD EPYC).", "a molecule's r²SCAN+rVV10 relaxation in VASP, and its single points in the other functionals, 3 runs (2 to 4 atoms): 344 to 496 s each on 16 vCPUs (AMD EPYC, Intel Xeon)."]}